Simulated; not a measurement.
{"formula": "LiI", "space_group": "Fm-3m", "property": "lattice thermal conductivity", "of": {"temperature_K": 300}, "method": {"name": "the phonons' Boltzmann equation with three-phonon, four-phonon and isotope scattering, and wave-like tunnelling between branches, on forces from r²SCAN+rVV10", "program": "The DFT code, phono3py 4.13 and FourPhonon 1.3, with our own scripts for the force constants", "known_error": "In our tests near 300 K, some in PBEsol, crystals that were too anharmonic for this method or had imaginary modes came out at 0.3 to 4 times the measured value."}, "notes": ["Wavevectors q are in the reciprocal axes of the conventional cell.", "The values leave out spin–orbit coupling.", "The remaining notes are on the crystal's structure and ground state.", "The gap of a halide in r²SCAN+rVV10 is typically 25 to 35% too narrow, by our tests.", "With spin–orbit coupling a gap in r²SCAN+rVV10 is usually too narrow, so it needn't be nearer the real one than the gap without."], "caution": "Some of these results are doubtful; see the notes after them.", "values": {"conductivity_W_per_m_K": null}, "structure": {"cell": {"a": 5.965}, "sites": [["Li", "4a", 0, 0, 0], ["I", "4b", 0.5, 0.5, 0.5]], "relaxed_in": "r²SCAN+rVV10", "starting_structure": "a measured one from the Crystallography Open Database"}, "ground_state": {"method": "r²SCAN+rVV10", "program": "dft", "energy_above_hull_meV_per_atom": 0, "magnetic_order": "none"}, "notes_on_the_results": {"notes": ["The conductivity isn't settled, since at 300 K the calculated widths of its phonons are on average 38.4% of their frequencies, counting none as over 100%, and we trust this perturbation theory only up to 8%. Without four-phonon scattering, whose calculated rates are unsure once they are so high, the mean width would be 10.1%. The fitted force constants give no imaginary phonon.", "The solution itself came to 1.42 W/(m K), as a mean over directions. That and the figures below may be far off, and count as no values. In our tests, crystals that were too anharmonic mostly came out at 0.4 to 0.9 times their measured conductivities, but CuI at 4 times. The force constants were fitted to the forces in 72 randomly displaced supercells, with Born charges found by perturbation theory with r²SCAN.", "The heat capacity is 1.50 MJ/(m³ K). In displacements as large as classical thermal motion's, the cubic forces are 27% of the harmonic ones. The strongest bonds set that figure, which says little of a loosely held atom. Over all the modes, most of which carry little heat, the phonons' widths are on average 38.4% of their frequencies, and would be 10.1% without four-phonon scattering. Four-phonon collisions make 35% of the scattering of those that carry the heat.", "Half of the heat is carried by phonons below 47 cm⁻¹, and nine tenths below 78, in a spectrum that reaches 311 and whose widest gap runs from 93 to 143. Half is carried by free paths of over 10 nm, in modes that hold 3.0% of the heat capacity. Half is carried by phonons that are faster than 1.6 km/s, and half by those that live longer than 7.2 ps. These medians follow whichever modes still carry the heat, so more scattering can raise them.", "By frequency, in steps of 25 cm⁻¹ from zero, the shares of the heat are 27, 30, 32, 4, 0, 0, 0, 1, 0 and 1%, with 5% above 250. By branch, counted from the lowest at each wavevector, they are 19, 50, 24, 0, 0 and 7%.", "These are the 8 modes with the largest shares of the heat on this mesh of 9,261 wavevectors, each with its number of equivalent wavevectors, its frequency, speed and lifetime, and their joint share: branch 3 at q = (1/21, 1/21, 1/21), ×8, 15 cm⁻¹, 3.2 km/s, 56 ps, 5.5%; branch 1 at q = (2/21, 0, 0), ×6, 10 cm⁻¹, 1.9 km/s, 110 ps, 2.7%; branch 2 at q = (2/21, 0, 0), ×6, 10 cm⁻¹, 1.9 km/s, 110 ps, 2.7%; branch 2 at q = (2/21, 2/21, 0), ×12, 15 cm⁻¹, 1.9 km/s, 62 ps, 2.6%; branch 2 at q = (1/7, 1/21, 1/21), ×24, 17 cm⁻¹, 1.8 km/s, 30 ps, 2.0%; branch 3 at q = (2/21, 2/21, 0), ×12, 24 cm⁻¹, 3.0 km/s, 13 ps, 1.4%; branch 2 at q = (4/21, 2/21, 0), ×24, 23 cm⁻¹, 1.8 km/s, 22 ps, 1.3%; branch 1 at q = (1/7, 1/21, 1/21), ×24, 16 cm⁻¹, 1.8 km/s, 19 ps, 1.3%. The modes nearest Γ also stand for the longer waves that the mesh misses, so their shares, and those of the lowest frequencies, depend on the mesh. The four-phonon rates are sampled at random, so the lifetime and share of a mode that is scattered mostly that way can be far off.", "It would be 76% higher without four-phonon scattering, the same with one isotope of each element, and 2% lower by relaxation times, which treat every collision as resisting the flow. The rise without four-phonon scattering is more than those collisions' share suggests, partly since it rests on modes with little other scattering, which are sampled coarsely. Tunnelling between modes gives 10% of it, or 0.15 W/(m K), which is left out of the shares of the heat above. Our own correction for the longest sound waves, which phono3py's mesh samples poorly, gives 6% of the conductivity. In grains of 100 nm, whose walls scatter every phonon, it is 1.18 W/(m K), or 83% as much. That includes 0.15 W/(m K) of tunnelling, which was calculated again with the walls' scattering added to the modes' widths. Of the heat in those grains, tunnelling aside, half is carried below 52 cm⁻¹ and nine tenths below 83, and the lowest three branches carry 91%. Tunnelling isn't calculated again for the mean values without four-phonon scattering and with one isotope of each element, but is held at 0.15 W/(m K).", "By the fitted force constants, the lowest optical mode at Γ is 144 cm⁻¹, with 95% of its kinetic energy on Li; and the lowest mode of the waves that double the cell, at L, is 50 cm⁻¹, moving the atoms mostly across the wavevector, with 100% of its kinetic energy on I. A mode can be low because its atoms are heavy, so these shares needn't show which atom is held most loosely.", "At 300 K its phonons are strongly damped. Heat then also shifts their frequencies, which is left out, and can change the value by a third or more.", "A separate calculation of its harmonic spectrum, by frozen waves, found no imaginary mode at its own wavevectors."]}, "run_times": {"this_property": ["Drawing of randomly displaced supercells: 1 s on 4 vCPUs (AMD EPYC).", "r²SCAN+rVV10 single point, 66 runs: from 6 s (18 atoms, 4 k-points) to 20 s (32 atoms, 6 k-points) on 4 vCPUs (Intel Xeon), summing to 14 min.", "r²SCAN+rVV10 single point, 10 runs: from 6 s to 15 s (both of those: 30 atoms, 2×2×2 k-mesh) on 16 vCPUs, summing to 83 s.", "r²SCAN DFPT permittivity and Born charges with their ground state (2 atoms, 6×6×6 k-mesh, further k-points of its own for the field's response): 6 s on 4 vCPUs (Intel Xeon).", "phono3py and FourPhonon, phonon Boltzmann transport with three-phonon scattering and randomly sampled four-phonon processes, after a fit of force constants to given forces (2 atoms, 9,261 three-phonon q-points): 92 s on 16 vCPUs (Intel Xeon).", "Together these used 1.7 vCPU-hours."]}}